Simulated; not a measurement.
{"formula": "SrPd3Si2", "space_group": "Imma", "property": "relaxed structure and formation energy", "method": {"name": "r²SCAN", "program": "dft", "known_error": "On alloys and other crystals with few anions or none in our tests, it missed measured formation enthalpies by 0.05 eV per atom and volumes by 1.5% on average. Its competing phases and elements may have used any of our builds. Put on one zero, their energies agreed within 0.13 meV per atom in nine of ten, but about one magnetic run in fifty ended in another state."}, "notes": ["A learned potential took the relaxation's first steps, and DFT finished it. No distortion of lower symmetry was looked for, except any that an order of spins or orbitals brings, so the crystal may be unstable against one.", "The hull is built from a list of measured and predicted phases of these elements, in the same method. Most of those were relaxed by a learned potential and then loosely by DFT, which in a few left the potential's cell as it was.", "In our tests the cohesive energies of 22 transition metals missed by 0.4 eV per atom on average, and a compound carries its elements' errors in proportion.", "The states at the Fermi level are averaged over about 0.1 eV.", "A label such as Pd1 counts that element's sites, in the structure's order.", "The formation energy is relative to fcc Sr (ferromagnetic in r²SCAN, unlike the real metal; the moments lower that metal by about 8 meV per Sr atom), fcc Pd (ferromagnetic in r²SCAN, unlike the real metal; the moments lower that metal by about 10 meV per Pd atom) and diamond Si."], "structure": {"cell": {"a": 7.146, "b": 10.18, "c": 5.775}, "sites": [["Sr", "4e", 0, 0.25, 0.7145], ["Pd", "4c", 0.25, 0.25, 0.25], ["Pd", "8f", 0.2957, 0, 0], ["Si", "8h", 0, 0.0774, 0.1854]], "relaxed_in": "r²SCAN", "before_relaxation": {"source": "a guess, made by putting other elements into another crystal's structure, and relaxing or resizing it with learned potentials", "space_group": "Imm2", "cell": {"a": 7.179, "b": 10.129, "c": 5.792}, "sites": [["Sr", "2a", 0, 0, 0], ["Sr", "2b", 0, 0.5, 0.4454], ["Pd", "4c", 0.2357, 0, 0.4778], ["Pd", "8e", 0.2046, 0.2496, 0.2247], ["Si", "4d", 0, 0.1794, 0.5388], ["Si", "4d", 0, 0.333, 0.9188]]}}, "values": {"formation_energy_eV_per_atom": -0.782, "energy_above_hull_meV_per_atom": 0, "cohesive_energy_eV_per_atom": 4.69, "band_gap_eV": 0.0, "states_at_fermi_level_per_eV_per_atom": 0.48, "unenhanced_sommerfeld_coefficient_mJ_per_K2_per_mol_of_atoms": 1.12, "density_g_per_cm3": 7.32, "volume_Å3_per_atom": 17.5, "magnetic_order": "none", "dimensions_of_bonding": 3, "is_polar": false, "nearest_neighbours_Å": {"Pd–Si": 2.46, "Sr–Pd": 3.18}, "neighbours": {"Sr": "12 Pd at 3.18 to 3.70 Å, 6 Si (2 at 3.24, 2 at 3.38 and 2 at 3.53 Å) and 2 Sr at 3.60 Å", "Pd1": "4 Si at 2.53 Å, 4 Pd at 2.94 Å and 4 Sr (2 at 3.22 and 2 at 3.57 Å)", "Pd2": "4 Si (2 at 2.46 and 2 at 2.50 Å), 5 Pd (1 at 2.92, 2 at 2.94 and 2 at 2.96 Å) and 4 Sr (2 at 3.18 and 2 at 3.70 Å)", "Si": "6 Pd (2 at 2.46, 2 at 2.50 and 2 at 2.53 Å), 1 Si at 2.66 Å and 2 Sr at 3.24 and 3.38 Å [1 more Sr at 3.53 Å]"}, "lowest_mixture_of_other_formulas": [{"formula": "Sr2Pd5Si4", "space_group": "Cmce", "share_of_atoms": 0.733, "formation_energy_eV_per_atom": -0.78, "structure_is_by_analogy": true}, {"formula": "SrPd5Si2", "space_group": "Immm", "share_of_atoms": 0.267, "formation_energy_eV_per_atom": -0.738, "structure_is_from": "Alexandria"}], "energy_above_that_mixture_meV_per_atom": -14}, "notes_on_the_results": {"notes": ["The crystal's relaxation began in space group Imm2 with 12 atoms in the primitive cell, and ended within 0.03 Å of the higher symmetry of space group Imma.", "Another structure of this formula, one built by analogy with a form of NaPd₃Si₂, in space group Imm2, lies 1 meV per atom above the crystal, which counts as a tie, and has nearly the same volume.", "No lower state came from starting with parallel spins."]}, "run_times": {"relaxation_and_ground_state": ["The learned potential PET-MAD, first guess at the structure, which DFT may not use (12 atoms): 14 s on 4 vCPUs (Intel Xeon).", "r²SCAN single point, 4 runs (12 atoms): from 10 s (144 k-points, light settings) to 19 s (144 k-points, spin-polarised, light settings) on 4 vCPUs (AMD EPYC), summing to 64 s.", "r²SCAN single point (12 atoms, 576 k-points): 10 s on 16 vCPUs (AMD EPYC).", "r²SCAN relaxation (12 atoms, 192 k-points, 7 steps): 18 s on 16 vCPUs (AMD EPYC).", "r²SCAN single point with band energies (12 atoms, 240 k-points, bands at 188 k-points): 17 s on 16 vCPUs (AMD EPYC).", "Together these used 17 vCPU-minutes."]}}